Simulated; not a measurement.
{"formula": "YAu6Al", "space_group": "C2/m", "property": "relaxed structure and formation energy", "method": {"name": "r²SCAN", "program": "dft", "known_error": "On alloys and other crystals with few anions or none in our tests, it missed measured formation enthalpies by 0.05 eV per atom and volumes by 1.5% on average. Its competing phases and elements may have used any of our builds. Put on one zero, their energies agreed within 0.13 meV per atom in nine of ten, but about one magnetic run in fifty ended in another state."}, "notes": ["A learned potential took the relaxation's first steps, and DFT finished it. No distortion of lower symmetry was looked for, except any that an order of spins or orbitals brings, so the crystal may be unstable against one.", "The values with spin–orbit coupling rest on a further run, with no atom moved. All the others leave it out.", "The hull is built from a list of measured and predicted phases of these elements, in the same method. Most of those were relaxed by a learned potential and then loosely by DFT, which in a few left the potential's cell as it was.", "In our tests the cohesive energies of 22 transition metals missed by 0.4 eV per atom on average, and a compound carries its elements' errors in proportion.", "The states at the Fermi level are averaged over about 0.1 eV.", "A label such as Au1 counts that element's sites, in the structure's order.", "The formation energy is relative to hcp Y (ferromagnetic in r²SCAN, unlike the real metal; the moments lower that metal by about 40 meV per Y atom), fcc Au and fcc Al.", "Our list of phases has no other structure of this formula, so none was compared."], "values": {"formation_energy_eV_per_atom": -0.456, "energy_above_hull_meV_per_atom": 58, "cohesive_energy_eV_per_atom": 3.99, "band_gap_eV": 0.0, "states_at_fermi_level_per_eV_per_atom": 0.29, "unenhanced_sommerfeld_coefficient_mJ_per_K2_per_mol_of_atoms": 0.68, "density_g_per_cm3": 14.72, "volume_Å3_per_atom": 18.3, "magnetic_order": "none", "formation_energy_with_spin_orbit_eV_per_atom": -0.466, "band_gap_with_spin_orbit_eV": 0.0, "states_at_fermi_level_with_spin_orbit_per_eV_per_atom": 0.29, "dimensions_of_bonding": 3, "is_polar": false, "nearest_neighbours_Å": {"Au–Al": 2.59, "Y–Au": 2.88}, "neighbours": {"Y": "12 Au at 2.88 to 3.11 Å [cuboctahedron]", "Au1": "3 Al (1 at 2.59 and 2 at 3.23 Å), 8 Au at 2.78 to 3.01 Å and 1 Y at 2.88 Å", "Au2": "1 Al at 2.86 Å, 8 Au at 2.95 to 3.14 Å and 3 Y (1 at 2.99 and 2 at 3.03 Å) [cuboctahedron]", "Au3": "2 Al at 2.78 Å, 8 Au at 2.87 to 3.10 Å and 2 Y at 3.11 Å", "Al": "12 Au (8 at 2.59 to 2.86 and 4 at 3.23 Å) [distorted cuboctahedron]"}, "shortest_distances_of_other_pairs_Å": {"Y–Al": 3.94}, "lowest_mixture_of_other_formulas": [{"formula": "YAu4", "space_group": "I4/m", "share_of_atoms": 0.398, "formation_energy_eV_per_atom": -0.62, "structure_is_by_analogy": true}, {"formula": "Y2Au9Al3", "space_group": "C2/c", "share_of_atoms": 0.318, "formation_energy_eV_per_atom": -0.651, "structure_is_from": "Alexandria"}, {"formula": "Au4Al", "space_group": "P2_13", "share_of_atoms": 0.284, "formation_energy_eV_per_atom": -0.212, "structure_is_from": "the Materials Project"}], "energy_above_that_mixture_meV_per_atom": 58}, "structure": {"cell": {"a": 9.325, "b": 4.356, "c": 7.875, "beta": 113.73}, "sites": [["Y", "2a", 0, 0, 0], ["Au", "4i", 0.2216, 0, 0.3808], ["Au", "4i", 0.2535, 0, 0.8579], ["Au", "4i", 0.4812, 0, 0.2723], ["Al", "2c", 0, 0, 0.5]], "relaxed_in": "r²SCAN", "before_relaxation": {"source": "a calculated one from the Alexandria database", "space_group": "C2/m", "cell": {"a": 9.49, "b": 4.354, "c": 7.939, "beta": 113.5}, "sites": [["Y", "2a", 0, 0, 0], ["Au", "4i", 0.2217, 0, 0.379], ["Au", "4i", 0.2535, 0, 0.8612], ["Au", "4i", 0.4835, 0, 0.2748], ["Al", "2c", 0, 0, 0.5]]}}, "notes_on_the_results": {"notes": ["No lower state came from starting with parallel spins."]}, "run_times": {"relaxation_and_ground_state": ["The learned potential PET-MAD, first guess at the structure, which DFT may not use (8 atoms): 17 s on 4 vCPUs (AMD EPYC).", "r²SCAN single point, 4 runs (8 atoms): from 11 s (240 k-points, light settings) to 19 s (240 k-points, spin-polarised, light settings) on 4 vCPUs (AMD EPYC), summing to 62 s.", "r²SCAN single point (8 atoms, 726 k-points): 11 s on 16 vCPUs (AMD EPYC).", "r²SCAN relaxation, 2 runs (8 atoms): 14 s (288 k-points, 7 steps) and 25 s (726 k-points, 5 steps) on 16 vCPUs (AMD EPYC).", "r²SCAN single point with band energies (8 atoms, 375 k-points, bands at 432 k-points): 14 s on 16 vCPUs (AMD EPYC).", "r²SCAN single point with density of states (8 atoms, 144 k-points, 1,152-point k-mesh for the density of states): 9 s on 16 vCPUs (AMD EPYC).", "r²SCAN+SOC single point with density of states (8 atoms, 144 k-points, 1,152-point k-mesh for the density of states): 37 s on 16 vCPUs (AMD EPYC).", "Together these used 35 vCPU-minutes."]}}